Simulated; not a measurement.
{"formula": "NaPd6Si4", "space_group": "P-6m2", "property": "orbital make-up of the electronic states", "method": {"name": "r²SCAN, with Löwdin's projections of the states", "program": "our DFT code", "known_error": "In our tests on 61 crystals, our DFT code and VASP agreed within 0.05 eV on a centre and 1 point on a share nine times in ten, but another choice of orbitals often changes a share by 10 to 60% of itself, and typically moves a centre by 0.1 eV, or by 0.3 for an early metal's d and 0.7 for a metal's p."}, "notes": ["Our DFT code projects the states on free atoms' orbitals, made orthogonal by Löwdin's method, and our own script averages over energy, so counts and shares are approximate.", "A shell's centre is the mean energy of the middle 80% of its filled states, over all its element's atoms, and its marks are the means around their 10% and 90% points. Its count includes its share of the bonds, so a formally empty shell has one too.", "Energies are from the Fermi level, and states are counted down to −12 eV, or −17 for Si 3p. A shell may have gaps between its marks, so its centre is a mean and needn't be a level. Weight in a distant band can pull a mark far out, and the centre too.", "Densities of states are of both spins, and are converged to about 5%, except beside narrow peaks and in dips. Those at the Fermi level are averaged over about 0.1 eV, so beside a steep edge they take in its tail.", "The rest of the states lies in shells that aren't named, such as most elements' outer s, or in no orbital, as between the atoms. Most metals' empty p shells aren't projected on, so their neighbours' counts and shares take in part of that weight."], "values": {"filled_shells": {"Pd 4d": {"electrons_per_atom": 9.3, "centre_eV": -4.14, "lower_mark_eV": -6.2, "upper_mark_eV": -2.4}, "Si 3p": {"electrons_per_atom": 2.8, "centre_eV": -4.22, "lower_mark_eV": -6.9, "upper_mark_eV": -0.7}}, "states_at_the_fermi_level_per_eV_per_atom": 0.27, "mean_states_per_eV_per_atom_in_ranges_from_the_fermi_level": {"−1.5 to 0 eV": 0.29, "−0.3 to 0 eV": 0.33, "0 to 0.3 eV": 0.25, "0 to 1.5 eV": 0.34}, "shares_at_the_fermi_level_percent": {"Si 3p": 48, "Pd 4d": 33, "the rest": 20}, "states_at_the_fermi_level_per_eV_per_atom_of_its_element": {"Pd 4d": 0.16, "Si 3p": 0.35}}, "structure": {"cell": {"a": 7.175, "c": 3.729}, "sites": [["Na", "1a", 0, 0, 0], ["Pd", "3j", 0.5348, 0.4652, 0], ["Pd", "3k", 0.1991, 0.8009, 0.5], ["Si", "1c", "1/3", "2/3", 0], ["Si", "3k", 0.8104, 0.1896, 0.5]], "relaxed_in": "r²SCAN", "starting_structure": "a calculated one from the Alexandria database"}, "ground_state": {"method": "r²SCAN", "program": "our DFT code", "energy_above_hull_meV_per_atom": 23, "magnetic_order": "none"}, "notes_on_the_results": {"notes": ["Within 1.5 eV of the Fermi level the density of states, per eV and atom and averaged over about 0.1 eV, is highest (0.51) at +0.80 eV. It stays above half of that from +0.33 to +1.38 eV. Within 1.5 eV of the Fermi level it is lowest (0.21) at −1.05 eV."]}, "run_times": {"this_property": ["Our DFT code, r²SCAN single point with density of states (11 atoms, 360 k-points, 2,178-point k-mesh for the density of states): 35 s on 16 vCPUs (Intel Xeon)."]}}